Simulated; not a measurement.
{"material": "amorphous SiO₂/largely crystalline HfO₂ with an oxide layer of Ca", "family": "dipole layers between amorphous silica and largely crystalline hafnia", "design": {"dopant": "Ca", "codopant": null, "share": 50}, "added_cations_1e14_per_cm2": {"Ca": 7.26}, "method": "Learned potentials made this structure. NEP89 quenched the two films, and PET-MAD relaxed them, and then, with every mass set to 25 u, melted the middle of the stack at 5000 K, held it at 3200 K for 4.5 ps, cooled it to 1400 K in 9 ps and then to 100 K, and relaxed it. r²SCAN at 500 eV (PAW, Γ point, dipole correction) then relaxed it for up to 12 steps, towards 0.12 eV/Å. Atoms tagged 0 stayed where the potentials put them, and those tagged 2 moved as one body. The undoped stacks' and crystalline oxides' values were calculated beforehand in the DFT code, with the same PAW files. A threshold shift is the vacuum step of a blank, which is the same stack with a layer of HfO₂, less this stack's.", "check_against_measurements": "This method missed its check: for six elements, differences between mean shifts were 0.32 V off, where 0.25 was allowed and predicting no change gives 0.44. That supports a large change's direction, and not its size. The other quantities are unchecked. No measured shift was compared for Ca.", "limits": "There is no silicon channel, gate metal or fixed charge, and the layer was put at the interface by hand. The potentials have no explicit long-range electrostatics. PET-MAD's energies favour large dipoles more than r²SCAN's do, so it probably exaggerates differences between layers. The slab's free faces can set its gap. The melt's height is fixed by an assumed volume for each oxide, which the added thickness mostly repeats.", "note": "This is one small glass. Its step scatters from glass to glass by 0.6 to 1.2 V, depending on the layer, so only the mean of many is a prediction. A state's shares are as the DFT code divides it among the atoms, and another division would give other shares.", "zero_of_the_shifts": "The blank only adds HfO₂ to HfO₂, which should shift nothing, yet its vacuum step lies 0.26 ± 0.05 V from that of the stack with no layer, for an unknown cause. So the zero of these shifts is unsure by about that much, and those from the blank were mostly more negative than the measured ones.", "threshold_shift_of_all_cells_V": {"mean": -0.842, "standard_error": 0.079, "cells": 128, "mean_from_the_stack_with_no_layer": -0.578}, "r2SCAN": {"vacuum_step_hafnia_less_silica_eV": -0.509, "slab_gap_eV": 4.19, "highest_filled_state_shares": {"O": 0.94, "Si": 0.0, "Hf": 0.04, "Ca": 0.02}, "lowest_empty_state_shares": {"O": 0.64, "Si": 0.13, "Hf": 0.05, "Ca": 0.17}, "threshold_shift_V": -1.187, "largest_force_left_eV_per_angstrom": 0.101, "dopants": {"Ca": {"effective_coordination_number": 4.11, "oxygen_bond_angstrom": 2.311, "share_of_its_oxygens_on_Si": 0.54, "share_of_its_oxygens_on_Hf": 0.5}}, "Si_O_Si_bridges": 42, "oxygens_on_one_Si": 12, "O_O_bonds": 0}, "structure_from_the_learned_potentials": {"cell_angstrom": [10.5, 10.5, 29.0], "elements": "O O O O O Si Si O O O O O O O Si O O Si O O O Si Si Si Si O O Si O O O Si O Si O O O O O O O Si O O O Si O Si O O Si Si O O Si O Si O O Si Si O O O Si O Si O O Si O Si O O O O Hf Hf O Hf Hf O O O O O O O O Hf O O Hf Hf O Hf O Hf Hf O O O Hf O Hf Hf O Hf O Hf O O O O Hf O Hf Hf O Hf O Hf O Hf O O O O O O O O O O O O O O O Hf Hf Hf O O O O O Ca O Ca Ca Ca O Ca O Ca Ca O Ca O", "tags": "0001000011000001111000010111010011111001001001101011111011010011100111102112122122111112222121222111112112221121221212221112111222121122212121121111111111111111", "positions_angstrom": [[8.595, 2.858, 5.39], [7.49, 2.323, 7.7], [4.572, 2.184, 7.984], [5.947, 6.801, 12.788], [8.938, 7.068, 8.641], [7.246, 3.088, 6.291], [4.482, 1.883, 6.395], [7.182, 4.684, 6.573], [7.402, 3.527, 11.948], [5.397, 10.354, 9.108], [0.291, 10.341, 8.054], [3.583, 8.041, 5.938], [9.866, 8.601, 6.348], [5.073, 6.066, 6.502], [10.054, 2.414, 5.992], [10.088, 4.275, 11.955], [4.019, 1.916, 14.772], [4.938, 1.424, 9.337], [3.454, 0.947, 9.92], [5.875, 2.416, 5.711], [7.478, 7.368, 6.539], [3.532, 6.531, 6.542], [8.811, 2.454, 8.622], [7.312, 7.691, 12.431], [6.568, 6.095, 7.076], [8.8, 3.611, 9.685], [3.686, 8.955, 10.755], [3.079, 9.176, 12.253], [2.935, 6.519, 8.062], [3.376, 4.654, 10.05], [10.207, 0.818, 5.654], [3.209, 9.513, 6.525], [5.0, 6.264, 19.836], [0.271, 10.126, 11.72], [0.786, 1.084, 11.513], [3.575, 7.92, 13.113], [8.953, 1.122, 9.495], [2.65, 5.409, 5.728], [6.499, 6.269, 8.697], [5.921, 2.213, 10.355], [4.184, 0.282, 6.15], [2.167, 3.931, 6.269], [1.051, 5.695, 9.853], [8.343, 9.506, 8.167], [10.048, 2.59, 7.602], [7.702, 6.763, 9.685], [5.677, 1.731, 12.907], [9.527, 10.202, 9.064], [8.256, 5.707, 10.777], [0.786, 3.398, 5.566], [4.597, 8.607, 16.241], [4.61, 6.837, 13.766], [10.038, 9.415, 10.395], [7.092, 9.195, 13.022], [4.044, 1.663, 13.175], [2.064, 4.099, 7.903], [3.845, 9.883, 9.462], [4.627, 7.854, 17.744], [1.741, 9.798, 5.93], [8.716, 4.198, 11.185], [8.673, 8.107, 7.372], [3.147, 9.31, 8.128], [1.455, 9.015, 12.127], [8.657, 7.12, 13.091], [8.193, 10.411, 13.187], [3.262, 2.797, 5.864], [2.335, 5.307, 8.974], [7.27, 7.896, 10.76], [7.888, 0.913, 11.9], [6.769, 2.029, 11.755], [9.719, 9.873, 12.945], [0.245, 10.005, 6.464], [3.961, 2.749, 23.544], [5.013, 2.831, 19.942], [5.057, 1.136, 17.957], [1.52, 2.748, 23.604], [8.977, 1.024, 19.432], [2.669, 4.497, 23.178], [9.169, 7.997, 21.59], [1.069, 9.733, 18.339], [0.08, 6.247, 22.08], [9.21, 9.752, 23.54], [2.396, 6.16, 19.808], [9.97, 6.269, 19.621], [1.909, 7.886, 18.003], [5.058, 9.778, 19.898], [5.979, 9.486, 16.37], [9.209, 2.752, 23.542], [6.768, 2.75, 23.597], [2.668, 0.997, 23.178], [6.449, 1.0, 21.779], [4.866, 4.493, 17.743], [7.915, 4.499, 23.171], [3.61, 4.55, 19.411], [1.519, 9.746, 23.603], [0.082, 2.749, 22.074], [9.172, 1.006, 21.586], [1.106, 2.667, 17.917], [3.669, 1.011, 19.416], [10.083, 4.151, 17.839], [3.472, 0.114, 12.933], [6.91, 3.132, 16.396], [2.668, 7.996, 23.18], [2.308, 0.793, 17.793], [0.799, 6.164, 17.864], [5.33, 6.25, 22.07], [6.445, 4.5, 21.78], [7.916, 7.998, 23.172], [7.815, 2.681, 19.71], [6.359, 2.827, 18.255], [3.921, 1.0, 21.592], [7.516, 0.955, 17.939], [6.769, 6.25, 23.595], [3.962, 9.752, 23.549], [8.938, 8.167, 19.451], [3.92, 8.003, 21.593], [3.465, 7.816, 19.508], [7.918, 1.0, 23.169], [1.197, 0.998, 21.788], [0.084, 9.747, 22.073], [7.854, 9.853, 19.832], [9.047, 4.3, 19.545], [2.546, 2.759, 19.407], [5.331, 2.749, 22.071], [7.333, 6.266, 16.218], [1.527, 2.732, 16.021], [10.353, 2.702, 19.96], [1.195, 4.5, 21.792], [1.521, 6.247, 23.61], [3.964, 6.25, 23.546], [10.365, 9.74, 19.972], [6.769, 9.75, 23.598], [7.191, 7.843, 18.528], [2.555, 9.698, 19.736], [9.166, 4.505, 21.587], [3.917, 4.503, 21.59], [9.21, 6.249, 23.551], [10.34, 0.969, 17.934], [1.197, 7.994, 21.791], [6.367, 9.855, 18.389], [5.33, 9.75, 22.074], [6.166, 6.211, 17.768], [7.373, 4.875, 18.631], [6.446, 8.0, 21.781], [4.916, 7.324, 15.275], [8.083, 0.537, 14.613], [2.194, 4.71, 17.707], [3.366, 4.043, 15.688], [9.876, 8.53, 17.739], [4.691, 4.534, 11.722], [8.842, 7.776, 15.564], [1.519, 3.114, 10.996], [3.337, 2.793, 12.318], [2.263, 0.727, 15.442], [10.377, 6.243, 16.164], [6.238, 1.177, 15.525], [8.68, 4.502, 16.024], [4.018, 5.354, 13.786], [10.48, 6.618, 11.535], [3.293, 9.389, 15.877]]}, "structure_after_r2SCAN": {"cell_angstrom": [10.5, 10.5, 29.0], "elements": "O O O O O Si Si O O O O O O O Si O O Si O O O Si Si Si Si O O Si O O O Si O Si O O O O O O O Si O O O Si O Si O O Si Si O O Si O Si O O Si Si O O O Si O Si O O Si O Si O O O O Hf Hf O Hf Hf O O O O O O O O Hf O O Hf Hf O Hf O Hf Hf O O O Hf O Hf Hf O Hf O Hf O O O O Hf O Hf Hf O Hf O Hf O Hf O O O O O O O O O O O O O O O Hf Hf Hf O O O O O Ca O Ca Ca Ca O Ca O Ca Ca O Ca O", "tags": "0001000011000001111000010111010011111001001001101011111011010011100111102112122122111112222121222111112112221121221212221112111222121122212121121111111111111111", "positions_angstrom": [[8.595, 2.858, 5.39], [7.49, 2.323, 7.7], [4.572, 2.184, 7.984], [5.906, 6.799, 12.853], [8.938, 7.068, 8.641], [7.246, 3.088, 6.291], [4.482, 1.883, 6.395], [7.182, 4.684, 6.573], [7.42, 3.491, 11.93], [5.344, 10.38, 9.195], [0.291, 10.341, 8.054], [3.583, 8.041, 5.938], [9.866, 8.601, 6.348], [5.073, 6.066, 6.502], [10.054, 2.414, 5.992], [10.071, 4.29, 11.958], [3.73, 2.009, 14.672], [4.856, 1.447, 9.36], [3.349, 0.969, 9.869], [5.875, 2.416, 5.711], [7.478, 7.368, 6.539], [3.532, 6.531, 6.542], [8.811, 2.454, 8.622], [7.262, 7.666, 12.433], [6.568, 6.095, 7.076], [8.844, 3.618, 9.674], [3.537, 8.943, 10.713], [3.01, 9.224, 12.233], [2.935, 6.519, 8.062], [3.4, 4.662, 10.002], [10.207, 0.818, 5.654], [3.209, 9.513, 6.525], [4.441, 6.52, 19.546], [0.196, 10.155, 11.739], [0.695, 1.118, 11.522], [3.57, 7.974, 13.04], [8.954, 1.124, 9.494], [2.65, 5.409, 5.728], [6.499, 6.269, 8.697], [5.811, 2.274, 10.37], [4.184, 0.282, 6.15], [2.167, 3.931, 6.269], [1.046, 5.665, 9.862], [8.343, 9.506, 8.167], [10.048, 2.59, 7.602], [7.694, 6.768, 9.688], [5.568, 1.906, 12.927], [9.527, 10.202, 9.064], [8.219, 5.685, 10.755], [0.786, 3.398, 5.566], [4.109, 8.808, 15.98], [4.503, 6.852, 13.738], [10.013, 9.418, 10.401], [7.075, 9.136, 13.124], [3.909, 1.743, 13.102], [2.064, 4.099, 7.903], [3.78, 9.902, 9.472], [4.144, 8.241, 17.547], [1.741, 9.798, 5.93], [8.712, 4.195, 11.172], [8.673, 8.107, 7.372], [3.147, 9.31, 8.128], [1.384, 9.079, 12.183], [8.62, 7.067, 13.019], [8.081, 10.441, 13.16], [3.262, 2.797, 5.864], [2.335, 5.307, 8.974], [7.215, 7.883, 10.77], [7.673, 0.821, 11.822], [6.673, 2.049, 11.752], [9.613, 9.919, 12.936], [0.245, 10.005, 6.464], [3.398, 3.008, 23.262], [4.485, 3.109, 19.657], [4.556, 1.391, 17.703], [0.957, 3.007, 23.322], [8.438, 1.268, 19.143], [2.106, 4.757, 22.897], [8.606, 8.256, 21.308], [0.545, 9.987, 18.093], [-0.482, 6.506, 21.798], [8.647, 10.012, 23.258], [1.852, 6.405, 19.506], [9.449, 6.526, 19.362], [1.412, 8.162, 17.742], [4.509, 10.032, 19.633], [5.455, 9.733, 16.043], [8.646, 3.011, 23.261], [6.205, 3.009, 23.315], [2.105, 1.256, 22.896], [5.886, 1.259, 21.497], [4.392, 4.739, 17.439], [7.352, 4.758, 22.889], [3.12, 4.812, 19.127], [0.957, 10.005, 23.321], [-0.48, 3.008, 21.792], [8.609, 1.265, 21.304], [0.609, 2.906, 17.627], [3.15, 1.26, 19.142], [9.61, 4.418, 17.567], [3.482, 0.181, 12.774], [6.525, 3.422, 16.153], [2.106, 8.255, 22.898], [1.822, 0.994, 17.497], [0.364, 6.386, 17.652], [4.768, 6.509, 21.788], [5.882, 4.759, 21.498], [7.353, 8.258, 22.89], [7.292, 2.934, 19.399], [5.849, 3.103, 17.978], [3.358, 1.259, 21.31], [7.0, 1.16, 17.631], [6.206, 6.509, 23.314], [3.399, 10.011, 23.268], [8.404, 8.413, 19.176], [3.357, 8.263, 21.311], [2.928, 8.085, 19.253], [7.355, 1.259, 22.888], [0.634, 1.258, 21.506], [-0.479, 10.006, 21.791], [7.294, 10.091, 19.543], [8.522, 4.565, 19.256], [2.027, 2.998, 19.112], [4.768, 3.008, 21.789], [7.025, 6.498, 15.964], [1.095, 2.934, 15.742], [9.808, 2.957, 19.676], [0.632, 4.759, 21.511], [0.959, 6.506, 23.329], [3.402, 6.509, 23.265], [9.801, 9.996, 19.696], [6.207, 10.009, 23.316], [6.678, 8.079, 18.222], [1.996, 9.97, 19.505], [8.603, 4.765, 21.306], [3.355, 4.763, 21.308], [8.647, 6.508, 23.269], [9.833, 1.228, 17.667], [0.634, 8.253, 21.509], [5.815, 10.063, 18.122], [4.768, 10.01, 21.792], [5.707, 6.471, 17.387], [6.833, 5.163, 18.392], [5.884, 8.26, 21.499], [4.553, 7.331, 15.306], [7.958, 0.688, 14.524], [1.744, 4.93, 17.429], [2.997, 4.182, 15.505], [9.366, 8.783, 17.48], [4.658, 4.534, 11.686], [8.564, 8.03, 15.387], [1.444, 3.127, 10.899], [3.237, 2.84, 12.185], [1.85, 0.912, 15.207], [10.05, 6.48, 15.91], [6.064, 1.376, 15.38], [8.34, 4.749, 15.669], [3.881, 5.388, 13.662], [10.483, 6.592, 11.587], [2.789, 9.44, 15.438]]}, "run_times": ["melt and quench of 2 cells with the learned potential PET-MAD, 64 runs (160 atoms): 2,224 to 5,007 s each on 4 vCPUs (AMD EPYC, Intel Xeon).", "r²SCAN relaxation, 128 runs (160 atoms): 94 to 841 s each on 16 vCPUs (AMD EPYC, Intel Xeon).", "HSE06 single point, 4 runs (160 atoms): 440 to 697 s each on 16 vCPUs (AMD EPYC, Intel Xeon)."]}